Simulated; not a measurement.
{"formula": "BaLaReN4", "space_group": "P2_1/m", "property": "effective masses", "method": {"name": "r²SCAN without spin–orbit coupling or phonons, as the bare bands' conductivity masses, averaged over each edge's carriers at 300 K", "program": "The DFT code and BoltzTraP2 26.3.1", "known_error": "We have no test on bands as narrow as its holes', whose masses depend strongly on the functional, and whose real carriers often hop as small polarons, while in our tests the electrons' masses of 12 semiconductors were 8% off HSE06's."}, "notes": ["A carrier's mass is the harmonic mean over directions.", "The distance to the next band is the least at one k-point, among the states within 0.1 eV of the edge.", "Coordinates of k are in the reciprocal axes of the conventional cell.", "The remaining notes are on the crystal's structure and ground state.", "The gap in r²SCAN is typically 20 to 30% too narrow, by our tests."], "values": {"electron_mass_mₑ": 1.2, "electron_masses_by_direction_mₑ": {"at 4° from c": 0.8, "along b": 0.92, "at 4° from the normal to the bc plane": 6.1}, "electron_density_of_states_mass_mₑ": 2.2, "effective_density_of_conduction_states_at_300_K_per_cm3": 8.5e+19, "conduction_bottom_at": "near k = (0.2, 0, −0.02)", "distance_to_the_next_conduction_band_eV": 0.18, "hole_mass_mₑ": 7.4, "hole_masses_by_direction_mₑ": {"along b": 4.9, "at 16° from the normal to the ab plane": 7.2, "at 16° from a": 16}, "hole_density_of_states_mass_mₑ": 12, "effective_density_of_valence_states_at_300_K_per_cm3": 1.1e+21, "valence_top_at": "zone-boundary point k = (0.5, 0, 0)", "distance_to_the_next_valence_band_eV": 0.0}, "structure": {"cell": {"a": 6.213, "b": 5.959, "c": 7.467, "beta": 107.06}, "sites": [["Ba", "2e", 0.2129, 0.25, 0.4271], ["La", "2e", 0.2839, 0.25, 0.9492], ["Re", "2e", 0.7441, 0.25, 0.821], ["N", "2e", 0.9244, 0.25, 0.0574], ["N", "2e", 0.9282, 0.25, 0.6716], ["N", "4f", 0.4432, 0.5088, 0.2147]], "relaxed_in": "r²SCAN", "starting_structure": "a calculated one from the Alexandria database"}, "ground_state": {"method": "r²SCAN", "program": "dft", "energy_above_hull_meV_per_atom": 0, "magnetic_order": "none"}, "run_times": {"this_property": ["r²SCAN single point with band energies, 6 runs (14 atoms, 36 k-points): from 8 s (bands at 113 k-points) to 33 s (bands at 282 k-points) on 16 vCPUs, summing to 1.7 min.", "r²SCAN single point with band energies (14 atoms, 36 k-points, bands at 2 k-points): 10 s on 4 vCPUs (AMD EPYC).", "BoltzTraP2, band interpolation and Boltzmann transport (14 atoms, 7 bands, 684 irreducible k-points): 28 s on 4 vCPUs (Intel Xeon).", "Together these used 30 vCPU-minutes."]}}